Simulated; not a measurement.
{"formula": "FePtSbO6", "space_group": "P-31c", "property": "altermagnetism and spin splitting", "method": {"name": "r²SCAN+U (U = 2.5 eV on Fe)", "program": "dft", "known_error": "Its classing of a given order agreed with a second analysis for all 137 antiferromagnets in our tests, and r²SCAN overstated the largest splitting by 40% in the one metal that we set against photoemission (Yang et al., arXiv:2405.12575)."}, "notes": ["In the calculated order, spins are opposed in all of the Fe–Fe pairs at 4.34 Å and in none at 5.13 Å. The real crystal's pattern can be another.", "A mean splitting is over a k-mesh with points where symmetry allows no splitting, which in our tests made it typically 5% too low, and can hide most of a small one.", "The remaining notes are on the crystal's structure and ground state.", "In our tests on oxides, the gap in r²SCAN with a U missed measured ones by 0.5 eV on average, and was about as often too wide as too narrow.", "r²SCAN+U can choose the wrong magnetic order, or give one to a crystal that really has none."], "structure": {"cell": {"a": 5.134, "c": 8.672}, "sites": [["Fe", "2b", 0, 0, 0], ["Pt", "2c", "1/3", "2/3", 0.25], ["Sb", "2d", "2/3", "1/3", 0.25], ["O", "12i", 0.0025, 0.3404, 0.6277]], "relaxed_in": "r²SCAN+U (U = 2.5 eV on Fe)", "starting_structure": "a calculated one from the Alexandria database"}, "values": {"is_altermagnet": true, "largest_spin_moment_within_a_sphere_μB": 4.06, "wave_type": "g", "mean_splitting_in_the_top_1_eV_of_filled_states_eV": 0.022, "mean_splitting_in_the_bottom_1_eV_of_empty_states_eV": 0.018, "largest_splitting_in_those_filled_states_eV": 0.112, "is_clearly_below_other_sorts_of_order": true, "best_other_order_less_best_altermagnet_meV_per_magnetic_atom": 5.8}, "ground_state": {"method": "r²SCAN+U", "program": "dft", "energy_above_hull_meV_per_atom": 64, "magnetic_order": "antiferromagnetic"}, "notes_on_the_results": {"notes": ["It is an altermagnet, of g-wave type. No translation or inversion takes one spin's atoms to the other's, but a twofold rotation does. So the two spins' bands are split, with a sign that changes across four surfaces through Γ. Of the orders that were searched, the best that isn't an altermagnet lies 5.8 meV per Fe higher. That compares the best order of each sort on the structure and k-points of the search's rougher runs, and so leaves out what each gains by relaxing. An order that alternates from cell to cell is no altermagnet. For each of the 3 distinct ways to double the cell, the one that is most like this order was also run, with no atom moved from this order's own relaxed structure. The lowest of those, which alternates across the (101) planes, lies 7.9 meV per Fe higher. The energy that is given for the best other order counts the lowest of the doubled cells too.", "The splittings leave out spin–orbit coupling, and are between each band and the same band of the other spin at its k-point. The largest splitting found in the top 1 eV of the filled states is 0.11 eV, between −0.74 and −0.63 eV from the valence top, at a point near k = (0.38, −0.13, 0.2). Bands are paired in order of energy, which understates a splitting where they cross. Here k is in the reciprocal axes of the conventional cell."]}, "run_times": {"this_property": ["r²SCAN+U single point, 4 runs (spin-polarised): from 11 s (18 atoms, 144 k-points) to 52 s (36 atoms, 72 k-points) on 16 vCPUs (AMD EPYC), summing to 2.0 min."]}}